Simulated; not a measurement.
{"fragment": "Al(N(CH3)2)2Cl", "formula": "AlC4H12N2Cl", "face": "Al₃Sc(111)", "about": "Part of a network of reactions for the thermal atomic layer deposition of Al3Sc on itself. The slab was cut from the crystal at rev-vdW-DF2's lattice (a = 4.094 Å), and is 7.3 Å thick, with its lowest 50% of atoms held and Al and Sc outermost. In rev-vdW-DF2 it had the lowest surface energy of 9 endings of 5 low-index faces that aren't polar, each in its smallest cell, at chemical potentials midway between those of the film's equilibria with its two neighbouring solids. In rev-vdW-DF2's tests of this slab with Cl, CO and an adatom, a finer k-mesh than the energies' moved an energy of adsorption by up to 0.03 eV (2.3%), a wider cell (where the site was the same) by 0.04 eV (2.8%), and more held layers by 0.11 eV (7.6%), where the percentages are of those energies' mean size.", "method": "Plane-wave PAW DFT. rev-vdW-DF2 made the structures and vibrations, from starts that learned potentials proposed, and r²SCAN+rVV10, optB88-vdW and RPBE are single points on those structures. optB88-vdW is close kin to rev-vdW-DF2, so their agreement shows little, and RPBE has no dispersion, so it binds large fragments too weakly. A star marks what is adsorbed. Each fragment is alone in its cell on a clean face, where a film that grows is crowded and rough. Energies are electronic, with no zero-point energy unless they say so. The slab is Al48Sc16, with its lowest 32 atoms held, in a cell of 1.16 nm² by 25 Å, with a dipole correction. Its k-mesh is 2×2 shifted for structures and 3×3 shifted for energies, which are extrapolated from a Gaussian smearing of 0.2 eV. Each energy had a search for lower electronic states. rev-vdW-DF2's also tested for a magnet, and the other methods have spin only where it found one. Free molecules and solids were relaxed in rev-vdW-DF2 too, in cells and meshes of their own, and each method has one cutoff for them and the slab. Atoms count as bonded within 1.22 times the sum of their covalent radii plus 0.1 Å, and hollows of different stacking aren't told apart. Wavenumbers are with the slab held still, so by the reduced mass the stretch of a bond to one of its atoms is too low, by up to about half where that atom is much the lighter.", "search": "The learned potential PET-MAD relaxed 112 starts, which were made by docking it at random sites. It then tried 96 changes to the lowest. Another learned potential relaxed 144 more starts. DFT relaxed 5 of the proposed structures.", "known_errors": ["Against 9 binding energies of H, O and small molecules on Ru, Rh and Ir, derived from measurements, the mean absolute error was 0.33 eV (29% of the mean size) in rev-vdW-DF2, 0.49 (43%) in r²SCAN+rVV10, 0.33 (29%) in optB88-vdW and 0.29 (25%) in RPBE. In rev-vdW-DF2, all of them were too strong. RPBE's error is mostly that of NH₃ and two alkanes, which it binds too weakly or not at all. In rev-vdW-DF2, 7 differences between them of over 0.2 eV (0.61 on average) were 25% off, and 100% had the right sign. So rev-vdW-DF2 missed our pass mark (0.2 eV and 25%, with differences under 50% off and 85% right in sign). Trends between faces are barely tested. No measured case had a halogen, a precursor or a large ligand, or was on Mo or a compound.", "In all 26 whole reactions that were checked against tabulated enthalpies (of metal halides, carbonyls and RuO₄), all four methods put the way from the gaseous precursor to the film too far uphill, by a mean 1.6 to 1.9 eV a molecule (47% to 57% of the mean size). Their spread doesn't show this error, and how it's shared among the steps is unknown.", "A random 75 early fragments were searched again, about three times as hard and from another seed. In rev-vdW-DF2 that found a state over 0.1 eV lower (3% of a mean formation energy) in 6 of them, by at most 0.8 eV. The larger ones among them had had about 50 to 65 starts on PET-MAD, where later ones have 112."], "first_starts_that_became_something_else_on_PET-MAD": {"Al(N(CH3)2)2* + Cl*": 2}, "adsorption_energy_eV": {"reaction": "Al(N(CH3)2)2Cl(g) → Al(N(CH3)2)2Cl*", "rev-vdW-DF2": -2.13, "r²SCAN+rVV10": -2.24, "optB88-vdW": -2.22, "RPBE": -0.58, "range": "1.66 eV, 93% of their mean size (0.11 eV without RPBE)", "signs": "agree"}, "formation_energy_eV": {"reaction": "Al(solid) + 4 CH4(g) + 2 NH3(g) + HCl(g) → Al(N(CH3)2)2Cl* + 5.5 H2(g)", "rev-vdW-DF2": 0.05, "r²SCAN+rVV10": 0.4, "optB88-vdW": -0.36, "RPBE": 2.61, "range": "2.97 eV, 347% of their mean size (0.76 eV without RPBE)", "signs": "differ"}, "desorption": {"about": "Whole, by detailed balance with an ideal gas, assuming that every collision sticks with no barrier, on 15 sites a nm². It may react sooner. The adsorbate's atoms vibrate harmonically on a rigid slab, with imaginary modes and those under 50 cm⁻¹ raised to that, which understates the entropy of what is loosely bound.", "°C": [200, 300, 400], "rev-vdW-DF2_zero_point_change_on_adsorbing_eV": 0.04, "free_energy_of_adsorption_at_10_Pa_eV": {"rev-vdW-DF2": [-0.6, -0.29, 0.02], "r²SCAN+rVV10": [-0.71, -0.4, -0.09], "optB88-vdW": [-0.69, -0.38, -0.07]}, "log10_rate_constant_per_s": {"rev-vdW-DF2": [-2.5, 1.3, 3.9], "r²SCAN+rVV10": [-3.7, 0.3, 3.1], "optB88-vdW": [-3.5, 0.5, 3.2], "range": [1.2, 1.0, 0.8]}, "unbound_at_this_structure_or_too_weakly_bound_for_a_rate_in": ["RPBE"]}, "in_rev-vdW-DF2": {"bonded": "Al to 2 Al and 1 Sc; N to 1 Sc; N to 1 Al", "bonds_to_the_slab_Å": {"Al1–Al(s)": [2.72, 2.88], "Al1–Sc(s)": [2.95], "N6–Sc(s)": [2.37], "N15–Al(s)": [2.09]}, "own_bonds_Å": {"Al1–N6": 1.9, "C2–N6": 1.48, "N6–C7": 1.48, "Al1–N15": 1.94, "C11–N15": 1.48, "N15–C16": 1.48, "Al1–Cl20": 2.16}, "bader_charge_e": -0.71, "bader_charges_e": {"Al1": 1.85, "C2": 0.29, "N6": -1.4, "C7": 0.31, "C11": 0.29, "N15": -1.5, "C16": 0.29, "Cl20": -0.82}, "work_function_eV": {"clean": 4.43, "with_it": 4.17}, "d_band_centre_of_the_bonded_atoms_when_clean_eV": 1.95, "largest_move_of_a_slab_atom_Å": 0.38, "wavenumbers_cm-1": "49 52 69 84 140 146 155 172 180 185 193 215 236 245 293 297 318 353 373 410 429 469 536 565 884 894 1012 1017 1070 1075 1080 1087 1123 1130 1199 1200 1380 1384 1403 1409 1410 1415 1421 1429 1433 1444 1448 1455 2863 2864 2871 2902 2918 2925 2947 2953 2972 2988 3011 3031", "poses_and_their_eV_above_it_on_the_structures_mesh": [["Al to 2 Al and 1 Sc; N to 1 Sc; N to 1 Al", 0.0], ["Al to 2 Al and 1 Sc; N to 1 Al; N to 1 Sc", 0.01], ["Al to 2 Al and 1 Sc; N to 1 Sc; N to 1 Al", 0.04], ["Al to 2 Al and 1 Sc; N to 1 Al; N to 1 Sc", 0.05], ["Al to 2 Al and 1 Sc; N to 1 Al; Cl to 1 Sc", 0.12]], "structure_Å": "Al1 0.00 0.00 2.36; C2 -2.70 -0.27 2.93; H3 -3.67 -0.73 2.66; H4 -2.63 -0.22 4.04; H5 -2.69 0.76 2.55; N6 -1.58 -1.07 2.38; C7 -1.63 -2.38 3.05; H8 -1.44 -2.30 4.13; H9 -2.64 -2.83 2.91; H10 -0.91 -3.09 2.61; C11 1.73 -2.27 3.16; H12 1.47 -2.14 4.22; H13 1.05 -3.01 2.71; H14 2.75 -2.69 3.10; N15 1.67 -0.99 2.43; C16 2.77 -0.14 2.95; H17 2.71 -0.06 4.05; H18 2.73 0.87 2.53; H19 3.75 -0.59 2.69; Cl20 0.00 1.45 3.95; Sc(s) -1.37 -1.15 0.02; Al(s) 1.65 -1.24 0.36; Al(s) 0.11 1.37 0.01"}, "run_times": ["a search for a fragment's poses with the learned potential PET-MAD (84 atoms): 697 s on 16 vCPUs (Intel Xeon).", "relaxations with a learned potential, and not DFT (84 atoms): 26 s on one shared H100.", "rev-vdW-DF2 relaxation of a slab, 6 runs (64 to 84 atoms): 17 to 211 s each on 16 vCPUs (AMD EPYC, Intel Xeon).", "rev-vdW-DF2 single point on a slab, with a search for lower electronic states, 3 runs (64 to 84 atoms): 14 to 254 s each on 16 vCPUs (AMD EPYC, Intel Xeon).", "r²SCAN+rVV10 single point on a slab, with a search for lower electronic states, 2 runs (64 to 84 atoms): 59 to 156 s each on 16 vCPUs (AMD EPYC, Intel Xeon).", "optB88-vdW single point on a slab, with a search for lower electronic states, 2 runs (64 to 84 atoms): 23 to 89 s each on 16 vCPUs (AMD EPYC, Intel Xeon).", "RPBE single point on a slab, with a search for lower electronic states, 2 runs (64 to 84 atoms): 12 to 73 s each on 16 vCPUs (AMD EPYC, Intel Xeon).", "rev-vdW-DF2 force constants of an adsorbate by finite differences in the DFT code, 4 runs (84 atoms): 260 to 1,206 s each on 16 vCPUs (AMD EPYC, Intel Xeon)."]}